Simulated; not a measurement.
{"formula": "Na3Bi", "space_group": "Fm-3m", "property": "Seebeck coefficient against doping and temperature", "of": {"carriers": "electrons"}, "method": {"name": "Boltzmann equation at a constant relaxation time, on HSE06's bands with spin–orbit coupling, as our own script fitted them to its levels and r²SCAN's", "program": "The DFT code and BoltzTraP2 26.3.1", "known_error": "In our tests on five undoped semimetals at 300 K, it had the wrong sign in two, and missed the measured coefficients by 8 to 79 μV/K, while it gave another, Fe₂VAl, a false gap of about 1 eV. In later tests with the DFT code on ScAs and WSi₂, whose bands overlap by over 1 eV, it had the right signs, and missed their small coefficients by up to 7 μV/K. In our tests on 16 doped crystals with gaps under 1 eV in r²SCAN, it missed 66 measured coefficients by 20 μV/K in the median, and nine in ten by under 70."}, "notes": ["BoltzTraP2 interpolated the bands from 74 k-points that symmetry leaves distinct, and misses further points near the edges by about 1 meV.", "The undoped values hang on the gap, and the coefficient above all on the assumption that electrons and holes have the same relaxation time.", "Each mass is that of one parabolic band with as many electrons and the same conductivity or Seebeck coefficient. Those are of the electrons alone, and count the undoped crystal's own among them.", "While one sign of carrier conducts, the coefficient depends on how the relaxation time changes with energy, and not on its length. The second set of values has scattering in proportion to the density of states, which in doped crystals missed measurements by more, nearly always falling short, and sometimes had the wrong sign.", "Doping only moves the Fermi level in the static crystal's bands, which is crude at 10²¹ per cm³. Phonon drag and polarons are left out, and whether the crystal can be so doped or so heated isn't calculated.", "The remaining notes are on the crystal's structure and ground state.", "Without spin–orbit coupling, the gap in r²SCAN+rVV10 of a compound of Pb, Bi or Po can be far wider than the real one, as it is in PbTe and Bi₂Te₃.", "With spin–orbit coupling a gap in r²SCAN+rVV10 is usually too narrow, so it needn't be nearer the real one than the gap without."], "caution": "Some of these results are doubtful; see the notes after them.", "structure": {"cell": {"a": 7.564}, "sites": [["Na", "4a", 0, 0, 0], ["Na", "8c", 0.25, 0.25, 0.25], ["Bi", "4b", 0.5, 0.5, 0.5]], "relaxed_in": "r²SCAN+rVV10", "starting_structure": "a calculated one from the Materials Cloud three-dimensional crystals database, as copied in the data set Massive Atomic Diversity"}, "values": {"net_doping_per_cm3": [1e+18, 1e+19, 1e+20, 1e+21], "seebeck_coefficient_microvolt_per_K": {"300 K": [-77, -53, -56, null], "600 K": [-72, -98, -99, null], "900 K": [-89, -114, -135, null]}, "seebeck_coefficient_with_scattering_by_density_of_states_microvolt_per_K": {"300 K": [-61, -16, 12, null], "600 K": [-56, -30, 36, null], "900 K": [-44, -32, 26, null]}, "conductivity_over_relaxation_time_1e18_per_ohm_m_s": {"300 K": [0.78, 2.6, 14, null], "600 K": [1.9, 2.8, 14, null], "900 K": [3.6, 4.1, 13, null]}, "undoped_seebeck_coefficient_microvolt_per_K": {"300 K": -65, "600 K": -67, "900 K": -86}, "undoped_seebeck_coefficient_with_scattering_by_density_of_states_microvolt_per_K": {"300 K": -70, "600 K": -59, "900 K": -45}, "undoped_conductivity_over_relaxation_time_1e18_per_ohm_m_s": {"300 K": 0.69, "600 K": 1.9, "900 K": 3.6}, "undoped_carriers_of_each_sign_per_cm3": {"300 K": 1.8e+18, "600 K": 6.3e+18, "900 K": 1.6e+19}, "fermi_level_above_the_conduction_band_bottom_eV": {"300 K": [0.08, 0.2, 0.45, null], "600 K": [0.13, 0.19, 0.43, null], "900 K": [0.18, 0.2, 0.4, null]}, "conductivity_mass_in_electron_masses": {"300 K": [0.084, 0.11, 0.2, null], "600 K": [0.11, 0.12, 0.21, null], "900 K": [0.15, 0.16, 0.22, null]}, "seebeck_mass_in_electron_masses": {"300 K": [0.07, 0.084, 0.41, null], "600 K": [0.093, 0.11, 0.38, null], "900 K": [0.17, 0.19, 0.39, null]}, "highest_power_factor_over_relaxation_time_1e10_W_per_m_K2_s": {"300 K": 4.6, "600 K": 15, "900 K": 30}, "doping_at_that_power_factor_per_cm3": {"300 K": 1e+20, "600 K": 2e+20, "900 K": 2e+20}, "seebeck_coefficient_at_that_power_factor_microvolt_per_K": {"300 K": -51, "600 K": -86, "900 K": -113}, "with_a_coefficient_of_at_least_100_microvolt_per_K": {"highest_power_factor_over_relaxation_time_1e10_W_per_m_K2_s": {"600 K": 13}, "doping_at_that_power_factor_per_cm3": {"600 K": 9e+19}, "seebeck_coefficient_at_that_power_factor_microvolt_per_K": {"600 K": -101}}, "gap_of_these_bands_eV": 0.0}, "ground_state": {"method": "r²SCAN+rVV10", "program": "dft", "energy_above_hull_meV_per_atom": 10, "magnetic_order": "none"}, "notes_on_the_results": {"notes": ["The bands are r²SCAN's, corrected by a fit to HSE06's own levels at 56 k-points. Near the edges the fit misses a point that is left out of it by about 3 meV, on average.", "The bands have next to no gap or overlap, against next to no gap or overlap in r²SCAN with spin–orbit coupling. A narrow gap or an overlap can change much with the method, and these results with it.", "Within 0.3 eV of their bottom, the conduction bands have minima at Γ (one valley).", "The undoped crystal's own electrons and holes change the coefficient by 10 μV/K or more up to 10¹⁸ per cm³ at 300 K, up to 10¹⁹ at 600 K and up to 10¹⁹ at 900 K, and the second set's often at heavier doping and lower temperature too. Those values hang on the gap, and on giving electrons and holes the same relaxation time.", "A null Seebeck coefficient at one doping is where the Fermi level would lie over 0.5 eV beyond the gap, which wasn't calculated.", "The highest power factor is sought among the dopings of 10¹⁷ to 10²¹ per cm³ that give the coefficient the carriers' own sign, and leave the Fermi level within 0.5 eV of the gap. At 600 and 900 K it is still rising at one of those limits. At 300 and 600 K its coefficient is under 100 μV/K in size, so the carriers' own conduction of heat would leave a poor thermoelectric.", "The remaining notes are on the crystal's structure and ground state.", "The crystal lies 10 meV per atom above another structure of this formula, a measured one (COD 1010291) in space group P6_3/mmc."]}, "run_times": {"this_property": ["r²SCAN single point, 2 runs (4 atoms): 4 s (5×5×5 k-mesh) and 5 s (7×7×7 k-mesh) on 4 vCPUs (AMD EPYC).", "r²SCAN single point with band energies, 3 runs (4 atoms, 6×6×6 k-mesh): from 5 s (bands at 2 k-points) to 7 s (bands at 45 k-points) on 4 vCPUs (AMD EPYC), summing to 18 s.", "r²SCAN+SOC single point with band energies, 5 runs (4 atoms, 6×6×6 k-mesh): from 11 s (bands at 8 k-points) to 24 s (bands at 58 k-points) on 4 vCPUs (Intel Xeon), summing to 75 s.", "Gaussian-process model of a hybrid's correction to the bands, 3 runs: 1 s each on 4 vCPUs (AMD EPYC), summing to 3 s.", "HSE06+SOC single point with band energies, 2 runs (4 atoms, 4×4×4 k-mesh, light settings): 37 s (bands at 20 k-points) and 42 s (bands at 28 k-points) on 16 vCPUs (Intel Xeon).", "BoltzTraP2, band interpolation and Boltzmann transport (4 atoms, 3 bands, 74 irreducible k-points): 8 s on 4 vCPUs (AMD EPYC).", "BoltzTraP2, band interpolation and search for valleys (4 atoms, 3 bands, 74 irreducible k-points): 8 s on 4 vCPUs (AMD EPYC).", "Together these used 29 vCPU-minutes."]}}